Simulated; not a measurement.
{"formula": "CaTeO4", "space_group": "P2/c", "property": "relaxed structure and formation energy", "method": {"name": "r²SCAN", "program": "our DFT code", "known_error": "On oxides and halides in our tests, it missed measured formation enthalpies by 0.07 eV per atom and volumes by 1% on average. Its competing phases and elements may have used any of our builds. Put on one zero, their energies agreed within 0.13 meV per atom in nine of ten, but about one magnetic run in fifty ended in another state."}, "notes": ["A learned potential took the relaxation's first steps, and DFT finished it. No distortion of lower symmetry was looked for, except any that an order of spins or orbitals brings, so the crystal may be unstable against one.", "The values with spin–orbit coupling rest on a further run, with no atom moved. All the others leave it out. In our tests on six compounds, our DFT code and VASP differed by 0.01 eV per atom on average in the coupling's effect on the formation energy.", "The hull is built from a list of measured and predicted phases of these elements, in the same method. Most of those were relaxed by a learned potential and then loosely by DFT, which in a few left the potential's cell as it was.", "A label such as O1 counts that element's sites, in the structure's order.", "The formation energy is relative to fcc Ca, trigonal Te and O₂ molecules.", "The gap in r²SCAN is typically 20 to 30% too narrow, by our tests."], "structure": {"cell": {"a": 5.188, "b": 5.836, "c": 5.226, "beta": 94.05}, "sites": [["Ca", "2e", 0, 0.177, 0.25], ["Te", "2f", 0.5, 0.6588, 0.25], ["O", "4g", 0.2549, 0.1363, 0.6213], ["O", "4g", 0.3016, 0.406, 0.0548]], "relaxed_in": "r²SCAN", "before_relaxation": {"source": "a guess, made by putting other elements into another crystal's structure, and relaxing or resizing it with learned potentials", "space_group": "P2/c", "cell": {"a": 5.153, "b": 5.883, "c": 5.226, "beta": 94.12}, "sites": [["Ca", "2e", 0, 0.1778, 0.25], ["Te", "2f", 0.5, 0.66, 0.25], ["O", "4g", 0.253, 0.1349, 0.6207], ["O", "4g", 0.299, 0.4077, 0.0541]]}}, "values": {"formation_energy_eV_per_atom": -1.933, "energy_above_hull_meV_per_atom": 30, "cohesive_energy_eV_per_atom": 4.55, "band_gap_eV": 2.7, "gap_is_direct": true, "least_direct_gap_eV": 2.7, "density_g_per_cm3": 4.88, "volume_Å3_per_atom": 13.15, "magnetic_order": "none", "formation_energy_with_spin_orbit_eV_per_atom": -1.921, "band_gap_with_spin_orbit_eV": 2.71, "least_direct_gap_with_spin_orbit_eV": 2.71, "dimensions_of_bonding": 3, "is_polar": false, "nearest_neighbours_Å": {"Te–O": 1.84, "Ca–O": 2.28}, "neighbours": {"Ca": "6 O (2 at 2.28, 2 at 2.35 and 2 at 2.38 Å) [CaO₆ octahedron, angles 80 to 111°]", "Te": "6 O (2 at 1.84, 2 at 1.99 and 2 at 2.03 Å) [TeO₆ octahedron, uneven bonds, angles 74 to 102°]", "O1": "1 Te at 1.84 Å and 2 Ca at 2.28 and 2.38 Å", "O2": "2 Te at 1.99 and 2.03 Å (106° apart) and 1 Ca at 2.35 Å"}, "shortest_distances_of_other_pairs_Å": {"Ca–Ca": 3.33}, "lowest_mixture_of_other_formulas": [{"formula": "Ca5Te3O14", "space_group": "Cmce", "share_of_atoms": 0.733, "formation_energy_eV_per_atom": -2.271, "structure_is_from": "the Materials Project"}, {"formula": "TeO3", "space_group": "R-3c", "share_of_atoms": 0.267, "formation_energy_eV_per_atom": -0.932, "structure_is_from": "the Materials Project"}], "energy_above_that_mixture_meV_per_atom": -19}, "measured": ["Measured on CaTeO4 (Pna21): volume 16.87 Å³/atom (293 K, diffraction)."], "notes_on_the_results": {"notes": ["Through its 6 O, Ca shares edges with 2 Ca, and corners with 8 Te. Through its 6 O, Te shares edges with 2 Te, and corners with 8 Ca.", "The crystal lies 30 meV per atom above another structure of this formula, one from the Materials Project in space group Pbcn. That structure has a formation energy of −1.963 eV per atom and 13.8 Å³ per atom, and is listed with 24 atoms in its primitive cell. On its own mesh of k-points, that structure's gap is 3.2 eV in r²SCAN. The Materials Project or the COD lists a sample in that space group.", "The relaxed crystal is itself among the listed phases, one built by analogy with a form of MgTeO₄.", "No moments survive from a start with parallel spins.", "The band gap is direct, at Γ."]}, "run_times": {"relaxation_and_ground_state": ["The learned potential PET-MAD, first guess at the structure, which DFT may not use (12 atoms): 10 s on 4 vCPUs (AMD EPYC).", "Our DFT code, r²SCAN single point, 3 runs (12 atoms): from 5 s (36 k-points) to 13 s (240 k-points) on 4 vCPUs (AMD EPYC), summing to 29 s.", "Our DFT code, r²SCAN relaxation (12 atoms, 60 k-points, 6 steps): 14 s on 4 vCPUs (AMD EPYC).", "Our DFT code, r²SCAN single point with band energies (12 atoms, 60 k-points, bands at 126 k-points): 9 s on 16 vCPUs (AMD EPYC).", "Our DFT code, r²SCAN single point with band energies (12 atoms, 60 k-points, bands at 5 k-points): 6 s on 4 vCPUs (AMD EPYC).", "Our DFT code, r²SCAN+SOC single point with band energies (12 atoms, 36 k-points, bands at 12 k-points): 8 s on 16 vCPUs (AMD EPYC).", "Together these used 8.5 vCPU-minutes."]}}